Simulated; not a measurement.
{"formula": "CuRh2O4", "space_group": "Fd-3m", "property": "orbital make-up of the electronic states", "method": {"name": "r²SCAN+U (U = 3 eV on Cu), with Löwdin's projections of the states", "program": "our DFT code", "known_error": "In our tests on eleven compounds of Cr to Ni, VASP's U, which acts on other orbitals than our DFT code's, gave the d states 1 to 9 points more of the valence edge, in one made the lowest empty state another band's, and moved the d states' centre up by up to 0.4 eV and the anion's p down by up to 0.6 in the five where those were compared, while another choice of orbitals often changes a share by 10 to 60% of itself."}, "notes": ["Our DFT code projects the states on free atoms' orbitals, made orthogonal by Löwdin's method, and our own script averages over energy, so counts and shares are approximate.", "A shell's centre is the mean energy of the middle 80% of its filled states, over all its element's atoms, and its marks are the means around their 10% and 90% points. Its count includes its share of the bonds, so a formally empty shell has one too.", "What a shell has below the lowest energy that is counted, as in the 2s bands of N, O and F, is left out, so its count can be short.", "Energies are from the Fermi level, and states are counted down to −12 eV. A shell may have gaps between its marks, so its centre is a mean and needn't be a level. Weight in a distant band can pull a mark far out, and the centre too.", "The U lowers the filled states of the shell that it acts on and raises the empty ones, so these figures depend on its size.", "Densities of states are of both spins, and are converged to about 5%, except beside narrow peaks and in dips. Those at the Fermi level are averaged over about 0.1 eV, so beside a steep edge they take in its tail.", "The rest of the states lies in shells that aren't named, such as most elements' outer s, or in no orbital, as between the atoms. Most metals' empty p shells aren't projected on, so their neighbours' counts and shares take in part of that weight.", "The remaining notes are on the crystal's structure and ground state.", "A measured crystal that otherwise matches it is reported with a distortion to a lower symmetry, which the calculated one lacks.", "A real form can lie above another if it is made at high pressure or temperature. DFT can also misrank two forms, as r²SCAN puts rutile above anatase, and hcp Co above bcc.", "r²SCAN+U can choose the wrong magnetic order, or give one to a crystal that really has none."], "caution": "The crystal's structure or ground state is in some doubt; see the notes after the results.", "values": {"filled_shells": {"Cu 3d": {"electrons_per_atom": 9.6, "centre_eV": -1.9, "lower_mark_eV": -4.2, "upper_mark_eV": -0.7}, "Rh 4d": {"electrons_per_atom": 7.2, "centre_eV": -2.69, "lower_mark_eV": -6.7, "upper_mark_eV": -0.4}, "O 2p": {"electrons_per_atom": 4.9, "centre_eV": -4.89, "lower_mark_eV": -6.8, "upper_mark_eV": -1.3}}, "states_at_the_fermi_level_per_eV_per_atom": 0.72, "mean_states_per_eV_per_atom_in_ranges_from_the_fermi_level": {"−1.5 to 0 eV": 1.14, "−0.3 to 0 eV": 0.98, "0 to 0.3 eV": 0.48, "0 to 1.5 eV": 0.095}, "shares_at_the_fermi_level_percent": {"Rh 4d": 44, "O 2p": 30, "Cu 3d": 22, "the rest": 4}, "states_at_the_fermi_level_per_eV_per_atom_of_its_element": {"Cu 3d": 1.13, "Rh 4d": 1.1, "O 2p": 0.38}}, "structure": {"origin_choice": 2, "cell": {"a": 8.531}, "sites": [["Cu", "8a", 0.125, 0.125, 0.125], ["Rh", "16d", 0.5, 0.5, 0.5], ["O", "32e", 0.2626, 0.2626, 0.2626]], "relaxed_in": "r²SCAN+U (U = 3 eV on Cu)", "starting_structure": "a calculated one from the Materials Project"}, "ground_state": {"method": "r²SCAN+U", "program": "our DFT code", "energy_above_hull_meV_per_atom": 36, "magnetic_order": "ferromagnetic", "kind_of_order_is_decided_in_this_method": false}, "notes_on_the_results": {"notes": ["Within 1.5 eV of the Fermi level the density of states, per eV and atom and averaged over about 0.1 eV, is highest (1.46) at −0.95 eV. It stays above half of that from −2.33 to −0.08 eV. Unaveraged, it is under 0.002, as in a gap or a very light band, from about +0.22 to +1.57 eV.", "The remaining notes are on the crystal's structure and ground state.", "Another structure of this formula, one built by analogy with a form of NaRh₂O₄, in space group Pnma, lies 25 meV per atom below the crystal.", "The magnetic order is undecided, since the lowest states are too close to rank with confidence.", "The Cu and Rh ions lie on a symmetry axis and, by a rough count from the net moment, may have their d level partly filled, and no run started from a Jahn–Teller distortion that alternates from ion to ion. So r²SCAN+U could have missed a gap that needs such a distortion, or an order of the orbitals or charges.", "The electrons with a U may settle in several states, and this is the lowest that a search found in this cell.", "The crystal comes out as a metal with its U, which suits insulators: a U favours moments, and an order of charges or orbitals that would open a gap can be missed."]}, "run_times": {"this_property": ["Our DFT code, r²SCAN+U single point with density of states (14 atoms, 7×7×7 k-mesh, 13×13×13 k-mesh for the density of states, spin-polarised): 16 s on 16 vCPUs (AMD EPYC)."]}}